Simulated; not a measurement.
{"formula": "Y3CoNi3", "space_group": "C2/m", "property": "relaxed structure and formation energy", "method": {"name": "r²SCAN", "program": "dft", "known_error": "On magnetic metals in our tests, it missed measured formation enthalpies by 0.08 eV per atom and volumes by 2% on average. Its competing phases and elements may have used any of our builds. Put on one zero, their energies agreed within 0.13 meV per atom in nine of ten, but about one magnetic run in fifty ended in another state."}, "notes": ["A learned potential took the relaxation's first steps, and DFT finished it. No distortion of lower symmetry was looked for, except any that an order of spins or orbitals brings, so the crystal may be unstable against one.", "The hull is built from a list of measured and predicted phases of these elements, in the same method. Most of those were relaxed by a learned potential and then loosely by DFT, which in a few left the potential's cell as it was.", "In our tests the cohesive energies of 22 transition metals missed by 0.4 eV per atom on average, and a compound carries its elements' errors in proportion.", "The states at the Fermi level are averaged over about 0.1 eV.", "A label such as Y1 counts that element's sites, in the structure's order.", "The formation energy is relative to hcp Y (ferromagnetic in r²SCAN, unlike the real metal; the moments lower that metal by about 40 meV per Y atom), ferromagnetic fcc Co (lower in r²SCAN than its usual form) and ferromagnetic fcc Ni.", "Our list of phases has no other structure of this formula, so none was compared.", "r²SCAN puts the magnetic metals Cr, Fe and Co too low in energy beside many of their compounds, so one that has been made can seem unstable, most of all where that element is among its competing phases. In our tests, the formation energies of CoSb, Co₂P, Zr₂Co, HfCo₂, FeGe, FeSi and Cr₃Si lay about 0.1 to 0.2 eV per atom above measured ones, but those of Pt's alloys with Cr or Fe (CrPt₃, FePt, FePt₃ and Fe₃Pt) lay about as far below.", "r²SCAN can give a metal moments that are too large, or that the real one lacks, and can choose the wrong order."], "structure": {"cell": {"a": 10.238, "b": 3.912, "c": 13.973, "beta": 108.22}, "sites": [["Y", "4i", 0.0421, 0, 0.2735], ["Y", "4i", 0.1743, 0, 0.577], ["Y", "4i", 0.3252, 0, 0.9], ["Co", "4i", 0.3912, 0, 0.1276], ["Ni", "4i", 0.0601, 0, 0.9406], ["Ni", "4i", 0.3327, 0, 0.2723], ["Ni", "4i", 0.4665, 0, 0.5752]], "relaxed_in": "r²SCAN", "before_relaxation": {"source": "a calculated one from the Alexandria database", "space_group": "C2/m", "cell": {"a": 10.255, "b": 3.903, "c": 14.044, "beta": 108.21}, "sites": [["Y", "4i", 0.045, 0, 0.2726], ["Y", "4i", 0.1733, 0, 0.5767], ["Y", "4i", 0.319, 0, 0.9013], ["Co", "4i", 0.4006, 0, 0.1277], ["Ni", "4i", 0.0525, 0, 0.9388], ["Ni", "4i", 0.3306, 0, 0.2701], ["Ni", "4i", 0.4635, 0, 0.576]]}}, "values": {"formation_energy_eV_per_atom": -0.266, "energy_above_hull_meV_per_atom": 62, "cohesive_energy_eV_per_atom": 4.7, "band_gap_eV": 0.0, "states_at_fermi_level_per_eV_per_atom": 0.64, "unenhanced_sommerfeld_coefficient_mJ_per_K2_per_mol_of_atoms": 1.5, "density_g_per_cm3": 6.27, "volume_Å3_per_atom": 18.98, "magnetic_order": "antiferromagnetic", "kind_of_order_is_decided_in_this_method": true, "net_moment_μB_per_formula_unit": 0.0, "dimensions_of_bonding": 3, "is_polar": false, "nearest_neighbours_Å": {"Co–Ni": 2.28, "Ni–Ni": 2.36, "Y–Ni": 2.84, "Y–Co": 2.89}, "neighbours": {"Y1": "6 Ni (1 at 2.84, 4 at 2.90 and 1 at 2.98 Å), 2 Co at 2.90 Å and 6 Y at 3.49 to 3.78 Å", "Y2": "7 Ni at 2.88 to 3.00 Å and 6 Y at 3.49 to 3.60 Å", "Y3": "4 Co (2 at 2.89, 1 at 3.04 and 1 at 3.05 Å), 7 Ni at 2.92 to 3.13 Å and 4 Y (2 at 3.69, 1 at 3.78 and 1 at 3.79 Å)", "Co": "3 Ni (1 at 2.28 and 2 at 2.30 Å) and 6 Y at 2.89 to 3.05 Å", "Ni1": "2 Co at 2.30 Å, 1 Ni at 2.36 Å and 6 Y at 2.84 to 3.01 Å", "Ni2": "1 Co at 2.28 Å, 1 Ni at 2.45 Å (Co–Ni–Ni 113°) and 7 Y at 2.89 to 3.13 Å", "Ni3": "2 Ni at 2.41 and 2.45 Å (112° apart) and 7 Y at 2.88 to 3.00 Å"}, "shortest_distances_of_other_pairs_Å": {"Co–Co": 3.91}, "lowest_mixture_of_other_formulas": [{"formula": "YNi", "space_group": "Pnma", "share_of_atoms": 0.655, "formation_energy_eV_per_atom": -0.374, "structure_is_from": "the Materials Project"}, {"formula": "Y3Co8", "space_group": "Im-3m", "share_of_atoms": 0.196, "formation_energy_eV_per_atom": -0.14, "structure_is_by_analogy": true}, {"formula": "Y15Ni32", "space_group": "F-43m", "share_of_atoms": 0.148, "formation_energy_eV_per_atom": -0.371, "structure_is_from": "the Materials Project"}], "energy_above_that_mixture_meV_per_atom": 62}, "run_times": {"relaxation_and_ground_state": ["The learned potential PET-OMat, first guess at the structure, which DFT may not use (14 atoms): 10 s on 4 vCPUs (AMD EPYC).", "r²SCAN single point, 2 runs (14 atoms): 18 s (120 k-points, light settings) and 29 s (36 k-points, spin-polarised) on 4 vCPUs (AMD EPYC).", "r²SCAN single point, 17 runs (spin-polarised): from 15 s (14 atoms, 144 k-points, light settings) to 68 s (28 atoms, 200 k-points) on 16 vCPUs (AMD EPYC), summing to 9.2 min.", "r²SCAN relaxation, 2 runs (spin-polarised, 5 steps): 37 s (14 atoms, 144 k-points) and 46 s (28 atoms, 72 k-points) on 16 vCPUs (AMD EPYC).", "r²SCAN single point with band energies (28 atoms, 200 k-points, bands at 156 k-points, spin-polarised): 2.3 min on 16 vCPUs (AMD EPYC).", "Together these used 3.5 vCPU-hours."]}}